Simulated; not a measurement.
{"formula": "ScGaAl2S6", "space_group": "C2/c", "property": "electric field gradients and quadrupole couplings", "method": {"name": "r²SCAN", "program": "dft", "known_error": "In our tests on 74 crystals, 83 quadrupole couplings of various elements lay typically 10% from the measured ones, and within 25% four times in five, though small ones can be far off."}, "notes": ["The gradients are for atoms at rest. Vzz is the tensor's principal value of largest size. A coupling is the size of eQVzz/h, for the isotope's tabulated quadrupole moment Q (Stone, IAEA, INDC(NDS)-0833, 2021). A site's number counts its element's sites in the structure's order.", "The remaining notes are on the crystal's structure and ground state.", "The gap in r²SCAN is typically 20 to 30% too narrow, by our tests."], "caution": "Some of these results are doubtful; see the notes after them.", "structure": {"cell": {"a": 11.89, "b": 11.09, "c": 6.286, "beta": 101.58}, "sites": [["Sc", "4e", 0, 0.0923, 0.25], ["Ga", "4e", 0, 0.7228, 0.25], ["Al", "8f", 0.1858, 0.4107, 0.2947], ["S", "8f", 0.1177, 0.0922, 0.6374], ["S", "8f", 0.1197, 0.2481, 0.0962], ["S", "8f", 0.1327, 0.4158, 0.6201]], "relaxed_in": "r²SCAN", "starting_structure": "a calculated one from the Alexandria database"}, "values": {"sites": {"Sc": {"Vzz_1e21_V_per_m2": 1.05, "asymmetry": 0.73, "isotope": "45Sc", "quadrupole_coupling_size_MHz": 5.56, "highest_NQR_line_MHz": 1.12}, "Ga": {"Vzz_1e21_V_per_m2": -7.77, "asymmetry": 0.24, "isotope": "69Ga", "quadrupole_coupling_size_MHz": 32.1, "highest_NQR_line_MHz": 16.2}, "Al": {"Vzz_1e21_V_per_m2": -0.71, "asymmetry": 0.74, "Vzz_axis": "towards a neighbouring S", "isotope": "27Al", "quadrupole_coupling_size_MHz": 2.5, "highest_NQR_line_MHz": 0.691}, "S1": {"Vzz_1e21_V_per_m2": 4.7, "asymmetry": 0.76, "isotope": "33S", "quadrupole_coupling_size_MHz": 7.88, "highest_NQR_line_MHz": 4.3}, "S2": {"Vzz_1e21_V_per_m2": -9.91, "asymmetry": 0.91, "isotope": "33S", "quadrupole_coupling_size_MHz": 16.6, "highest_NQR_line_MHz": 9.38}, "S3": {"Vzz_1e21_V_per_m2": -12.0, "asymmetry": 0.19, "isotope": "33S", "quadrupole_coupling_size_MHz": 20.1, "highest_NQR_line_MHz": 10.1}}}, "ground_state": {"method": "r²SCAN", "program": "dft", "energy_above_hull_meV_per_atom": 89, "magnetic_order": "none"}, "notes_on_the_results": {"notes": ["By Löwdin's projections, Al's p orbital along the axis of Vzz holds 0.53 electrons, and the two across it 0.52 each on average. These counts move charge from anions to cations, so they compare only between sites with like neighbours, and to about 0.03 electron. In our tests an imbalance of under 0.2 electron followed the gradient poorly.", "Where the asymmetry is near 1, Vzz's sign and axis say little."]}, "run_times": {"this_property": ["r²SCAN single point with electric field gradients (20 atoms, 108 k-points): 10 s on 16 vCPUs (AMD EPYC).", "r²SCAN single point (20 atoms, 108 k-points): 10 s on 16 vCPUs (AMD EPYC).", "Together these used 5.3 vCPU-minutes."]}}